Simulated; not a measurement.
{"formula": "CrCo14Ni", "space_group": "P4/mmm", "property": "plasma frequency and Fermi velocity", "method": {"name": "r²SCAN", "program": "The DFT code and BoltzTraP2 26.3.1", "known_error": "In our tests on 28 metals, its plasma frequencies missed the measured ones by 13% in the median and were mostly too high, most of all in the magnets Fe and FeSn, at 1.7 and 2.6 times the measured."}, "notes": ["BoltzTraP2 interpolated the bands from 1869 irreducible k-points. The sums over the Fermi surface are at 300 K, without spin–orbit coupling. The plasma frequency is Drude's, unscreened. All electrons are taken to have one mean free path λ, which isn't calculated. Correlations that make electrons heavier are left out.", "These are the figures of the magnetic order that is given, and can change much with that order.", "The remaining notes are on the crystal's structure and ground state.", "r²SCAN puts the magnetic metals Cr, Fe and Co too low in energy beside many of their compounds, so one that has been made can seem unstable, most of all where that element is among its competing phases.", "r²SCAN can give a metal moments that are too large, or that the real one lacks, and can choose the wrong order."], "structure": {"cell": {"a": 4.976, "c": 7.058}, "sites": [["Cr", "1a", 0, 0, 0], ["Co", "1b", 0, 0, 0.5], ["Co", "1d", 0.5, 0.5, 0.5], ["Co", "2e", 0, 0.5, 0.5], ["Co", "2f", 0, 0.5, 0], ["Co", "8r", 0.2521, 0.2521, 0.2529], ["Ni", "1c", 0.5, 0.5, 0]], "relaxed_in": "r²SCAN", "starting_structure": "a calculated one from the Alexandria database"}, "values": {"plasma_frequency_eV": 4.69, "rms_fermi_velocity_1e5_m_per_s": 3.72, "resistivity_times_mean_free_path_1e-16_ohm_m2": 9.67, "lowest_plasma_frequency_eV": 4.46, "highest_plasma_frequency_eV": 4.8, "resistivity_times_mean_free_path_along_best_axis_1e-16_ohm_m2": 9.39, "resistivity_times_mean_free_path_along_worst_axis_1e-16_ohm_m2": 10.3, "spin_polarisation_of_current_percent": 0}, "ground_state": {"method": "r²SCAN", "program": "dft", "energy_above_hull_meV_per_atom": 67, "magnetic_order": "ferrimagnetic"}, "notes_on_the_results": {"notes": ["The plasma frequency is 4.80 eV in the ab plane and 4.46 along c, with a root mean square of 4.69.", "The resistivity times λ is 9.39 × 10⁻¹⁶ Ω m² in the ab plane and 10.3 along c, with a harmonic mean of 9.67.", "The mean plasma frequency is 3.31 eV for the majority spin and 3.32 eV for the minority spin, which add in squares. In these sums the two spins have 0.11 and 0.55 states per eV and atom, with root-mean-square velocities of 6.34 and 2.89 × 10⁵ m/s. With one relaxation time, the current's spin polarisation is 0%."]}, "run_times": {"this_property": ["r²SCAN single point with band energies, 23 runs (16 atoms, 1,210 k-points, spin-polarised): from 53 s (bands at 160 k-points) to 2.8 min (bands at 234 k-points) on 16 vCPUs, summing to 44 min.", "BoltzTraP2, band interpolation and Boltzmann transport, 5 runs (16 atoms, 32 bands): from 13 s (54 irreducible k-points) to 42 s (1,869 irreducible k-points) on 4 vCPUs (Intel Xeon), summing to 1.7 min.", "Together these used 12 vCPU-hours."]}}